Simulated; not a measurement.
{"material": "amorphous Si₇₃B₂₇ oxynitride with 48% N", "family": "silicate glasses and oxynitrides", "design": {"base": "Si", "second": "B", "second_percent": 27, "third": null, "third_percent": 0, "fourth": null, "fourth_percent": 0, "nitrogen": 48}, "nominal_atomic_percent": {"B": 10.78, "N": 28.83, "O": 31.23, "Si": 29.15}, "method": "The learned potential PET-MAD-S 1.6 cooled 6 melts of about 99 atoms (starting temperature 4000 to 4400 K) at 110 to 120 K/ps, with its pressure corrected to DFT's, to 45% of their starting temperature, and then to 300 K in a few ps. r²SCAN+rVV10 then relaxed each glass's atoms and volume at 0 K. Springs kept the hot anions from pairing. So fast a quench leaves more disorder than a real glass has, and the composition may really crystallise or unmix. VASP then calculated the cells in r²SCAN+rVV10 at one k-point, without spin. A cell counts as relaxed if no force is over 0.15 eV/Å. A learned potential proposes how the ions follow a strain or a field, and directions in which it slides are pinned. That can leave one cell's modulus a fifth too high. The moduli are Voigt's averages, an upper bound. Neighbours are counted within 1.32 times the cation's usual distance to its three nearest anions, and their means are over the cations. The mean bond length averages each kind of bond's median. The formation energy is from the elements' crystals and molecules, whose runs had their own cutoff and k-meshes, with no correction. The electrons' responses are plain r²SCAN's. The spectrum is of independent electrons on a finer mesh, with the empty bands raised by HSE06's shift. Tauc's line is fitted where α is 30,000 to 200,000 per cm, and no gap is given where it ends well below the cells' lowest transitions. The index is at 633 nm, from ε∞ in a finite field, with that spectrum's dispersion.", "check_against_measurements": {"summary": "Against measurements on dense films and bulk glasses of oxides and oxynitrides, this method's mean error, and its root-mean-square error in a change, were: density 1% low and 5% (45 cases); Young's modulus 18% low and 21% (29 cases); index 1% high and 3% (34 cases); dielectric constant κ 3% low and 37% (76 cases); Tauc gap 13% low and 23% (31 cases, and 1 with no value). Over amorphous materials of all sorts, they were 1% high and 2% for 50 bond lengths, and 1% high and 13% for 53 coordination numbers. No formation energy or thermal conductivity was compared.", "properties": {"density": {"bar": "met", "least_change_taken_as_resolved": "12%"}, "Young's modulus": {"bar": "missed, with an error in a change of 21% (23% among films), against a bar of 11% and 64% for predicting no change", "least_change_taken_as_resolved": "26%"}, "refractive index": {"bar": "missed, with an error in a change of 4.1% among films, against a bar of 3.5% and 19% for predicting no change", "least_change_taken_as_resolved": "7%"}, "dielectric constant κ": {"bar": "missed, with an error in a change of 37% (45% among films), against a bar of 15% and 90% for predicting no change", "least_change_taken_as_resolved": "45%"}, "Tauc gap": {"bar": "missed, with an error in a change of 23%, against a bar of 9% and 39% for predicting no change", "least_change_taken_as_resolved": "26%"}, "mean bond length": {"bar": "missed, with an error in a change of 2.7% among films, against a bar of 2% and 22% for predicting no change", "least_change_taken_as_resolved": "4%"}, "mean coordination number": {"bar": "missed, with an error in a change of 13% (15% among films), against a bar of 10% and 69% for predicting no change", "least_change_taken_as_resolved": "17%"}}}, "caution": "Some of these results are doubtful; see the notes after them.", "density_g_per_cm3": {"mean": 2.438, "standard_error": 0.055, "cells": 6}, "youngs_modulus_gpa": {"mean": 119.172, "standard_error": 7.662, "cells": 6}, "refractive_index": {"mean": 1.688, "standard_error": 0.018, "cells": 4}, "static_dielectric_constant": {"mean": 5.115, "standard_error": 0.227, "cells": 4}, "tauc_gap_ev": {"mean": 5.447, "standard_error": 0.214, "cells": 4}, "mean_coordination": {"mean": 3.697, "standard_error": 0.017, "cells": 6}, "mean_bond_length_angstrom": {"mean": 1.631, "standard_error": 0.003, "cells": 6}, "formation_energy_ev_per_atom": {"mean": -1.858, "standard_error": 0.012, "cells": 6}, "reuss_lower_bound_on_youngs_modulus_gpa": 107.773, "neighbours": {"B": {"N": {"number": 1.812, "median_distance_angstrom": 1.448}, "O": {"number": 1.062, "median_distance_angstrom": 1.369}}, "N": {"B": {"number": 0.674, "median_distance_angstrom": 1.448}, "Si": {"number": 2.227, "median_distance_angstrom": 1.733}}, "O": {"B": {"number": 0.366, "median_distance_angstrom": 1.369}, "Si": {"number": 1.683, "median_distance_angstrom": 1.631}}, "Si": {"N": {"number": 2.201, "median_distance_angstrom": 1.733}, "O": {"number": 1.799, "median_distance_angstrom": 1.631}}}, "spectrum": {"note": "Near and below the gap it includes the defect states that so fast a quench leaves.", "photon_energy_ev": [4.4, 4.9, 5.4, 5.9, 6.4, 6.9, 7.4, 7.9, 8.4], "epsilon_2": [0.005, 0.018, 0.054, 0.135, 0.284, 0.545, 1.0, 1.553, 1.881]}, "notes_on_the_results": {"known_limit": "Over the 6 cells of amorphous Si₇₃B₂₇ oxynitride with 48% N, 10 of the 64 B atoms have only two neighbours. The learned potential's fast quench often leaves such atoms, so boron's coordination here, and the properties that depend on it, needn't be a real glass's.", "remarks": ["HSE06's highest filled and lowest empty levels at Γ, which may be a defect's, lie 4.86, 3.91, 5.07, 4.46 eV apart in the cells. It puts the six levels on each side of the gap 0.96 eV further apart, on average, than r²SCAN does.", "Tauc's line is fitted to the cells' mean r²SCAN spectrum of independent electrons, raised by that much, where α is 30,000 to 200,000 cm⁻¹. α first reaches 10,000 cm⁻¹ at 5.55 eV and 100,000 cm⁻¹ at 7.00 eV.", "The cells' own indices are 1.719, 1.710, 1.685, 1.639, and those cells' mean density is 2.381 g/cm³."]}, "run_times": ["melt and quench on the learned potential PET-MAD-S 1.6 (with VASP's single points, to correct its pressure), 6 runs (98 to 100 atoms): 2,905 to 8,214 s each on 4 vCPUs (AMD EPYC, Intel Xeon).", "r²SCAN+rVV10 relaxation in VASP, 6 runs (98 to 100 atoms): 176 to 677 s each on 16 vCPUs (AMD EPYC, Intel Xeon).", "r²SCAN response to a field in VASP, 4 runs (98 to 100 atoms): 1,082 to 1,292 s each on 16 vCPUs (AMD EPYC).", "r²SCAN+rVV10 force constants in VASP, 4 runs (98 to 100 atoms): 377 to 714 s each on 16 vCPUs (AMD EPYC).", "r²SCAN+rVV10 elastic constants in VASP, 6 runs (98 to 100 atoms): 546 to 1,033 s each on 16 vCPUs (AMD EPYC, Intel Xeon).", "HSE06 levels in VASP, 4 runs (98 to 100 atoms): 126 to 155 s each on 16 vCPUs (AMD EPYC).", "r²SCAN optical spectrum in VASP, 4 runs (98 to 100 atoms): 353 to 689 s each on 16 vCPUs (AMD EPYC, Intel Xeon).", "r²SCAN response to a field in VASP (again, by damped steps, as the Born charges had missed their sum rule), 2 runs (100 atoms): 1,481 to 1,793 s each on 16 vCPUs (AMD EPYC)."]}